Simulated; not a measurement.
{"formula": "Cs2Cu2HfS4", "space_group": "C2/m", "property": "band gap", "method": {"name": "HSE06, without phonons or spin–orbit coupling, but for the values that name the coupling", "program": "dft", "known_error": "In our tests on nine compounds of Cu with an early transition metal, HSE06 was usually too wide, by 0.3 eV on average, and in two such oxides of Ag it was within 0.25."}, "notes": ["The change that spin–orbit coupling makes to the gap is from HSE06 made self-consistent with it.", "Coordinates of k are in the reciprocal axes of the conventional cell."], "structure": {"cell": {"a": 14.12, "b": 3.851, "c": 8.067, "beta": 107.28}, "sites": [["Cs", "4i", 0.14, 0, 0.5632], ["Cu", "4i", 0.3201, 0, 0.0151], ["Hf", "2a", 0, 0, 0], ["S", "4i", 0.188, 0, 0.1532], ["S", "4i", 0.48, 0, 0.2048]], "relaxed_in": "r²SCAN", "starting_structure": "a calculated one from the Alexandria database"}, "values": {"band_gap_eV": 1.03, "gap_type": "direct", "valence_top_at": "Γ", "conduction_bottom_at": "Γ", "least_direct_gap_eV": 1.03, "band_gap_with_spin_orbit_eV": 1.03, "least_direct_gap_with_spin_orbit_eV": 1.03}, "ground_state": {"method": "r²SCAN", "program": "dft", "energy_above_hull_meV_per_atom": 35, "band_gap_eV": 0.34, "band_gap_with_spin_orbit_eV": 0.34, "magnetic_order": "none"}, "notes_on_the_results": {"notes": ["The valence bands are as high at the zone-boundary point k = (0, 0, 0.5), to within 0.01 eV."]}, "run_times": {"this_property": ["HSE06 single point with band energies, 2 runs (9 atoms): 13 s (24 k-points, bands at 1 k-point) and 28 s (80 k-points, bands at 3 k-points) on 16 vCPUs (Intel Xeon).", "HSE06+SOC single point with band energies (9 atoms, 24 k-points, bands at 1 k-point): 81 s on 16 vCPUs (Intel Xeon).", "Together these used 33 vCPU-minutes."]}}